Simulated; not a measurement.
{"formula": "C16H6CuN8", "space_group": "P-1", "property": "electric field gradients and quadrupole couplings", "method": {"name": "r²SCAN+rVV10", "program": "dft", "known_error": "In our tests on 74 crystals, 83 quadrupole couplings of various elements lay typically 10% from the measured ones, and within 25% four times in five, though small ones can be far off."}, "notes": ["The gradients are for atoms at rest. Vzz is the tensor's principal value of largest size. A coupling is the size of eQVzz/h, for the isotope's tabulated quadrupole moment Q (Stone, IAEA, INDC(NDS)-0833, 2021). A site's number counts its element's sites in the structure's order.", "Our tests had no ²H, and no ¹⁴N in a molecule. Where water or a CH₃, NH₃ or NH₄ group turns, a measured coupling is an average, and can be far smaller."], "caution": "Some of these results are doubtful; see the notes after them.", "values": {"sites": {"Cu": {"Vzz_1e21_V_per_m2": -3.41, "asymmetry": 0.75, "Vzz_axis": "at 60° to its shortest bond (to N)", "isotope": "63Cu", "quadrupole_coupling_size_MHz": 18.1, "highest_NQR_line_MHz": 9.87}, "C1": {"Vzz_1e21_V_per_m2": 2.68, "asymmetry": 0.96}, "C2": {"Vzz_1e21_V_per_m2": -3.29, "asymmetry": 0.05}, "C3": {"Vzz_1e21_V_per_m2": 2.31, "asymmetry": 0.11}, "C4": {"Vzz_1e21_V_per_m2": 2.98, "asymmetry": 0.89}, "C5": {"Vzz_1e21_V_per_m2": -4.01, "asymmetry": 0.03}, "C6": {"Vzz_1e21_V_per_m2": -2.09, "asymmetry": 0.49}, "C7": {"Vzz_1e21_V_per_m2": -2.7, "asymmetry": 0.97}, "C8": {"Vzz_1e21_V_per_m2": -2.43, "asymmetry": 0.45}, "C9": {"Vzz_1e21_V_per_m2": -3.26, "asymmetry": 0.01}, "C10": {"Vzz_1e21_V_per_m2": -3.14, "asymmetry": 0.04}, "C11": {"Vzz_1e21_V_per_m2": -3.03, "asymmetry": 0.01}, "C12": {"Vzz_1e21_V_per_m2": -2.03, "asymmetry": 0.51}, "C13": {"Vzz_1e21_V_per_m2": -3.24, "asymmetry": 0.01}, "C14": {"Vzz_1e21_V_per_m2": -4.06, "asymmetry": 0.01}, "C15": {"Vzz_1e21_V_per_m2": -3.13, "asymmetry": 0.01}, "C16": {"Vzz_1e21_V_per_m2": 2.32, "asymmetry": 0.27}, "N1": {"Vzz_1e21_V_per_m2": -5.11, "asymmetry": 0.72, "isotope": "14N", "quadrupole_coupling_size_MHz": 2.52, "highest_NQR_line_MHz": 2.35}, "N2": {"Vzz_1e21_V_per_m2": -5.21, "asymmetry": 0.08, "isotope": "14N", "quadrupole_coupling_size_MHz": 2.57, "highest_NQR_line_MHz": 1.98}, "N3": {"Vzz_1e21_V_per_m2": -7.77, "asymmetry": 0.34, "isotope": "14N", "quadrupole_coupling_size_MHz": 3.84, "highest_NQR_line_MHz": 3.21}, "N4": {"Vzz_1e21_V_per_m2": -7.8, "asymmetry": 0.39, "isotope": "14N", "quadrupole_coupling_size_MHz": 3.85, "highest_NQR_line_MHz": 3.27}, "N5": {"Vzz_1e21_V_per_m2": -4.99, "asymmetry": 0.07, "isotope": "14N", "quadrupole_coupling_size_MHz": 2.46, "highest_NQR_line_MHz": 1.89}, "N6": {"Vzz_1e21_V_per_m2": -8.08, "asymmetry": 0.36, "isotope": "14N", "quadrupole_coupling_size_MHz": 4.0, "highest_NQR_line_MHz": 3.35}, "N7": {"Vzz_1e21_V_per_m2": -5.13, "asymmetry": 0.53, "isotope": "14N", "quadrupole_coupling_size_MHz": 2.54, "highest_NQR_line_MHz": 2.24}, "N8": {"Vzz_1e21_V_per_m2": -7.79, "asymmetry": 0.41, "isotope": "14N", "quadrupole_coupling_size_MHz": 3.85, "highest_NQR_line_MHz": 3.28}, "H1": {"Vzz_1e21_V_per_m2": 2.7, "asymmetry": 0.04, "isotope": "2H", "quadrupole_coupling_size_MHz": 0.187, "highest_NQR_line_MHz": 0.142}, "H2": {"Vzz_1e21_V_per_m2": 2.69, "asymmetry": 0.06, "isotope": "2H", "quadrupole_coupling_size_MHz": 0.186, "highest_NQR_line_MHz": 0.142}, "H3": {"Vzz_1e21_V_per_m2": 2.73, "asymmetry": 0.03, "isotope": "2H", "quadrupole_coupling_size_MHz": 0.189, "highest_NQR_line_MHz": 0.143}, "H4": {"Vzz_1e21_V_per_m2": 2.78, "asymmetry": 0.05, "isotope": "2H", "quadrupole_coupling_size_MHz": 0.192, "highest_NQR_line_MHz": 0.147}, "H5": {"Vzz_1e21_V_per_m2": 2.7, "asymmetry": 0.03, "isotope": "2H", "quadrupole_coupling_size_MHz": 0.187, "highest_NQR_line_MHz": 0.141}, "H6": {"Vzz_1e21_V_per_m2": 2.68, "asymmetry": 0.04, "isotope": "2H", "quadrupole_coupling_size_MHz": 0.185, "highest_NQR_line_MHz": 0.141}}}, "structure": {"cell": {"a": 8.683, "b": 9.737, "c": 10.442, "alpha": 72.9, "beta": 89.74, "gamma": 64}, "sites": [["Cu", "2i", 0.2378, 0.393, 0.2396], ["C", "2i", 0.0155, 0.1968, 0.4387], ["C", "2i", 0.0595, 0.3535, 0.6716], ["C", "2i", 0.099, 0.1321, 0.0015], ["C", "2i", 0.1346, 0.1703, 0.5431], ["C", "2i", 0.1301, 0.2263, 0.0719], ["C", "2i", 0.1465, 0.7132, 0.6384], ["C", "2i", 0.1768, 0.0618, 0.4715], ["C", "2i", 0.1794, 0.2165, 0.6442], ["C", "2i", 0.1884, 0.7682, 0.7373], ["C", "2i", 0.2489, 0.8638, 0.3561], ["C", "2i", 0.268, 0.569, 0.6193], ["C", "2i", 0.2947, 0.9189, 0.4535], ["C", "2i", 0.3411, 0.12, 0.7275], ["C", "2i", 0.4176, 0.5977, 0.1058], ["C", "2i", 0.4548, 0.8296, 0.5374], ["C", "2i", 0.4899, 0.3085, 0.9333], ["N", "2i", 0.0417, 0.5343, 0.3042], ["N", "2i", 0.1583, 0.2984, 0.1303], ["N", "2i", 0.199, 0.8233, 0.2784], ["N", "2i", 0.2172, 0.8217, 0.8145], ["N", "2i", 0.3434, 0.5227, 0.1384], ["N", "2i", 0.3666, 0.4499, 0.6035], ["N", "2i", 0.4173, 0.2377, 0.3875], ["N", "2i", 0.4724, 0.0389, 0.7984], ["H", "2i", -0.0139, 0.2084, 0.9233], ["H", "2i", 0.0764, 0.039, 0.0747], ["H", "2i", 0.2134, 0.0731, 0.9564], ["H", "2i", 0.3509, 0.3888, 0.9161], ["H", "2i", 0.4703, 0.7627, 0.9595], ["H", "2i", 0.482, 0.7715, 0.1274]], "relaxed_in": "r²SCAN+rVV10", "starting_structure": "a measured one from the Crystallography Open Database"}, "ground_state": {"method": "r²SCAN+rVV10", "program": "dft", "energy_above_hull_meV_per_atom": 455, "magnetic_order": "none"}, "notes_on_the_results": {"notes": ["By Löwdin's projections, Cu's d orbitals hold 9.57 electrons, and dxy + dx²−y² − (dxz + dyz)/2 − dz² is −0.08, with z along the axis of Vzz. These counts move charge from anions to cations, so they compare only between sites with like neighbours, and to about 0.03 electron. A positive imbalance makes Vzz more positive, but uneven p orbitals, which aren't counted, often outweigh it.", "At C1, C2, C3, C4, C5, C6, C7, C8, C9, C10, C11, C12, C13, C14, C15, C16, N1, N2, N3, N4, N5, N6, N7, N8, H1, H2, H3, H4, H5 and H6, a coarser mesh of k-points may change the gradient by up to a quarter, or by 0.04 × 10²¹ V/m² where it is small.", "Where the asymmetry is near 1, Vzz's sign and axis say little.", "The remaining notes are on the crystal's structure and ground state.", "Its volume ends 6% smaller than in the measured structure from which it began. The calculation leaves out thermal and zero-point expansion.", "The ground state's bands, in r²SCAN+rVV10, touch or overlap only slightly, and that functional can close a real gap."]}, "run_times": {"this_property": ["r²SCAN+rVV10 single point with electric field gradients, 2 runs (62 atoms): 58 s (80 k-points) and 1.8 min (180 k-points) on 16 vCPUs (AMD EPYC).", "r²SCAN+rVV10 single point (62 atoms, 120 k-points): 2.1 min on 16 vCPUs (AMD EPYC).", "Together these used 79 vCPU-minutes."]}}